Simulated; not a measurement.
{"formula": "CaAtBr", "space_group": "C2/m", "property": "relaxed structure and formation energy", "method": {"name": "r²SCAN+rVV10", "program": "our DFT code", "known_error": "On layered crystals in our tests, it missed measured formation enthalpies by 0.08 eV per atom and volumes by 1.9% on average."}, "notes": ["A learned potential took the relaxation's first steps, and DFT finished it. No distortion of lower symmetry was looked for, except any that an order of spins or orbitals brings, so the crystal may be unstable against one.", "The values with spin–orbit coupling rest on a further run, with no atom moved. All the others leave it out. In our tests on six compounds, our DFT code and VASP differed by 0.01 eV per atom on average in the coupling's effect on the formation energy.", "The hull is built from a list of measured and predicted phases of these elements, in the same method. Most of those were relaxed by a learned potential and then loosely by DFT, which in a few left the potential's cell as it was.", "Our list of phases has no other structure of this formula, so none was compared.", "Nearly all the compounds of At from which the hull is built are copies of like elements' compounds, so a missing competing phase is likelier than usual.", "Spin–orbit coupling, left out unless a result names it, is strong in At. In our r²SCAN tests it raised four astatides' formation energies by 0.2 eV per At atom, lowered KAtF₄'s by as much, and narrowed the astatides' gaps by up to 0.9 eV.", "Astatine has no stable isotope, so this crystal is radioactive.", "The gap in r²SCAN+rVV10 is typically 20 to 30% too narrow, by our tests.", "With spin–orbit coupling a gap in r²SCAN+rVV10 is usually too narrow, so it needn't be nearer the real one than the gap without."], "values": {"formation_energy_eV_per_atom": -1.934, "energy_above_hull_meV_per_atom": 7, "band_gap_eV": 3.98, "gap_is_direct": false, "least_direct_gap_eV": 3.99, "density_g_per_cm3": 4.81, "volume_Å3_per_atom": 37.98, "magnetic_order": "none", "formation_energy_with_spin_orbit_eV_per_atom": -1.855, "band_gap_with_spin_orbit_eV": 3.2, "least_direct_gap_with_spin_orbit_eV": 3.34, "dimensions_of_bonding": 2, "is_polar": false, "nearest_neighbours_Å": {"Ca–Br": 2.9, "Ca–At": 3.21}, "neighbours": {"Ca": "3 Br at 2.90 Å and 3 At (1 at 3.21 and 2 at 3.22 Å) [CaBr₃At₃ octahedron, angles 86 to 99°]", "At": "3 Ca (1 at 3.21 and 2 at 3.22 Å)", "Br": "3 Ca at 2.90 Å"}, "lowest_mixture_of_other_formulas": [{"formula": "CaAt2", "space_group": "P-3m1", "share_of_atoms": 0.5, "formation_energy_eV_per_atom": -1.583, "structure_is_by_analogy": true}, {"formula": "CaBr2", "space_group": "R-3m", "share_of_atoms": 0.5, "formation_energy_eV_per_atom": -2.298, "structure_is_from": "Alexandria"}], "energy_above_that_mixture_meV_per_atom": 7}, "structure": {"cell": {"a": 15.045, "b": 4.413, "c": 7.531, "beta": 114.28}, "sites": [["Ca", "4i", 0.2497, 0, 0.2583], ["At", "4i", 0.1089, 0, 0.8018], ["Br", "4i", 0.3589, 0, 0.677]], "relaxed_in": "r²SCAN+rVV10", "before_relaxation": {"source": "a guess, made by putting other elements into another crystal's structure, with its cell estimated from like compounds, by learned potentials and a fit to DFT's volumes", "space_group": "C2/m", "cell": {"a": 16.509, "b": 4.424, "c": 7.639, "beta": 115.28}, "sites": [["Ca", "4i", 0.2463, 0, 0.2601], ["At", "4i", 0.1179, 0, 0.7944], ["Br", "4i", 0.3526, 0, 0.678]]}}, "notes_on_the_results": {"notes": ["Through its 3 Br, Ca shares edges with 2 Ca, and corners with 2 Ca (Ca–Br–Ca 99°). That count leaves out At.", "The strongest bonds, judged by their lengths, form layers, and the shortest contact between those is At–Br at 4.12 Å.", "The formation energy is relative to fcc Ca, solid At₂ (a calculated form, as the solid has never been made) and solid Br₂.", "The CaBr₂ in the mixture lies 7 meV per atom below a measured form, which is in space group Pnnm (COD 4031227).", "The relaxed crystal is itself among the listed phases, one built by analogy with a form of CaIBr.", "No moments survive from a start with parallel spins.", "The band gap is indirect, from Γ to the zone-boundary point k = (1, 0, 0). The least direct gap lies at the zone-boundary point k = (1, 0, 0). Here k is in the reciprocal axes of the conventional cell."]}, "run_times": {"relaxation_and_ground_state": ["The learned potential PET-MAD, first guess at the structure, which DFT may not use (6 atoms): 10 s on 4 vCPUs (Intel Xeon).", "Our DFT code, r²SCAN+rVV10 single point, 2 runs (6 atoms): 18 s (24 k-points) and 58 s (45 k-points, spin-polarised) on 4 vCPUs (Intel Xeon).", "Our DFT code, r²SCAN+rVV10 relaxation, unconverged (6 atoms, 45 k-points, 31 steps): 8.8 min on 4 vCPUs (Intel Xeon).", "Our DFT code, r²SCAN+rVV10 relaxation (6 atoms, 45 k-points, 2 steps): 35 s on 4 vCPUs (Intel Xeon).", "Our DFT code, r²SCAN+rVV10 relaxation (6 atoms, 200 k-points, 5 steps): 59 s on 16 vCPUs (Intel Xeon).", "Our DFT code, r²SCAN+rVV10 single point with band energies, 2 runs (6 atoms, 45 k-points): 21 s (bands at 18 k-points) and 36 s (bands at 91 k-points) on 4 vCPUs (Intel Xeon).", "Our DFT code, r²SCAN+rVV10+SOC single point with band energies, 2 runs (6 atoms, 24 k-points): 11 s (bands at 10 k-points) and 64 s (with a search for the band edges over many further k-points) on 16 vCPUs (AMD EPYC).", "Together these used 83 vCPU-minutes."]}}